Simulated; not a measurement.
{"formula": "Dy4Ni13C4", "space_group": "Cmmm", "property": "Bader charges", "method": {"name": "r²SCAN, with Bader's analysis of the density", "program": "our DFT code", "known_error": "In our tests on ten compounds of lanthanides with 4f in the core, our DFT code's charge on the lanthanide was 0.03 to 0.08 e higher than VASP's, and no other element's differed by more."}, "notes": ["Sites are numbered by element in the order of the structure's list, and are given only where an element's atoms differ by 0.05 e or more.", "A Bader charge is not an oxidation state: in a salt it's usually smaller, and in an alloy it also counts how the atoms share the space.", "Our own script averages the atoms' charges, and gives any maximum of the density on a bond between two like atoms of a non-metal or metalloid to those atoms.", "Electrons between the atoms, as in an electride, count as an atom's unless the density has a maximum there.", "The remaining notes are on the crystal's structure and ground state.", "Dy is calculated as trivalent, with its 4f electrons held in the core, so their moment and levels are left out. Its PAW file is pslibrary's, regenerated with an added f projector that was set by agreement with VASP."], "structure": {"cell": {"a": 11.631, "b": 11.872, "c": 3.831}, "sites": [["Dy", "4g", 0.1526, 0, 0], ["Dy", "4i", 0, 0.3122, 0], ["Ni", "2c", 0.5, 0, 0.5], ["Ni", "4e", 0.25, 0.25, 0], ["Ni", "4g", 0.3772, 0, 0], ["Ni", "8q", 0.1077, 0.1771, 0.5], ["Ni", "8q", 0.1821, 0.3918, 0.5], ["C", "4f", 0.25, 0.25, 0.5], ["C", "4j", 0, 0.0572, 0.5]], "relaxed_in": "r²SCAN", "starting_structure": "a calculated one from the Materials Project"}, "values": {"mean_charges_e": {"Dy": 1.6, "Ni": -0.19, "C": -0.98}, "charges_of_unlike_sites_e": {"Dy1": 1.67, "Dy2": 1.54, "Ni1": -0.35, "Ni2": 0.03, "Ni3": -0.44, "Ni4": -0.15, "Ni5": -0.18, "C1": -1.09, "C2": -0.87}, "mean_basin_volumes_Å3": {"Dy": 15.1, "Ni": 12.8, "C": 9.3}}, "ground_state": {"method": "r²SCAN", "program": "our DFT code", "energy_above_hull_meV_per_atom": 1, "magnetic_order_without_4f_moments": "none"}, "run_times": {"this_property": ["Our DFT code, r²SCAN single point with Bader charges (21 atoms, 324 k-points): 58 s on 16 vCPUs (AMD EPYC)."]}}